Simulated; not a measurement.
{"formula": "CsTi3Bi5", "space_group": "P6/mmm", "property": "a first look at the mean thermal expansion and, from orthorhombic up, each axis's", "method": {"name": "quasi-harmonic phonons in a learned potential, starting from the crystal as relaxed in r²SCAN+rVV10", "program": "the learned potential PET-MAD", "settings": {"potential": "PET-MAD"}, "run_in": "PET-MAD", "in_general": "The potential, not DFT, relaxes the crystal, whose phonons are calculated with it pulled and pushed. Grüneisen's relation gives the expansion, at the volume of 0 K. A potential's phonons can change erratically with strain. Which axis expands most is often wrong. The potential gives the forces and stresses. Our own scripts relax the crystal and take its compliance and force constants by finite differences, phonopy interpolates those, and the scripts sum over the modes."}, "values": {"mean_linear_thermal_expansion_at_300_K_by_a_learned_potential_in_10⁻⁶/K": null, "mean_linear_thermal_expansion_from_300_to_1000_K_by_a_learned_potential_in_10⁻⁶/K": null, "mean_Grüneisen_parameter_at_300_K_by_a_learned_potential": null, "thermal_pressure_coefficient_at_300_K_by_a_learned_potential_in_MPa/K": null, "Reuss_bulk_modulus_at_300_K_by_a_learned_potential_in_GPa": null, "heat_capacity_at_constant_pressure_at_300_K_by_a_learned_potential_in_J/(K·mol_of_atoms)": null, "thermal_expansion_along_a_at_300_K_by_a_learned_potential_in_10⁻⁶/K": null, "thermal_expansion_along_b_at_300_K_by_a_learned_potential_in_10⁻⁶/K": null, "thermal_expansion_along_c_at_300_K_by_a_learned_potential_in_10⁻⁶/K": null}, "structure": {"cell": {"a": 5.782, "c": 9.396}, "sites": [["Cs", "1a", 0, 0, 0], ["Ti", "3g", 0.5, 0, 0.5], ["Bi", "1b", 0, 0, 0.5], ["Bi", "4h", "1/3", "2/3", 0.2419]], "relaxed_in": "r²SCAN+rVV10", "starting_structure": "a calculated one from the Open Quantum Materials Database"}, "notes_on_the_results": {"notes": ["Thermal expansion, quasi-harmonic to first order, in the learned potential PET-MAD, which learned r²SCAN. The potential itself relaxed the crystal, to 31.86 Å³ per atom (with c 6% longer than in r²SCAN+rVV10), and every value here is for that structure, which DFT didn't relax. The expansion isn't settled, since some modes change so steeply with strain that the approximation fails by 300 K, as it does near a soft mode or in a very anharmonic crystal. Taken at face value it gives a mean linear coefficient of 39.6 × 10⁻⁶/K. The numbers that follow may be far off, and aren't counted as results. The phonons are on a dense mesh, with the crystal pulled and pushed a little. The axes are those of its cell in P6/mmm, with a = 5.78 and c = 9.91 Å. The values along them are very unsure: the length of our pulls alone can part two equivalent directions by 10 × 10⁻⁶/K, as it did when hcp Zr was treated as orthorhombic. It leaves out electrons, spins, defects, melting and other changes of phase, and any anharmonicity beyond the modes' shift with strain.", "Structure as PET-MAD, and not DFT, relaxed it: {\"group\": \"P6/mmm\", \"cell\": {\"a\": 5.779, \"c\": 9.914}, \"sites\": [[\"Cs\", \"1a\", 0, 0, 0], [\"Ti\", \"3g\", 0.5, 0, 0.5], [\"Bi\", \"1b\", 0, 0, 0.5], [\"Bi\", \"4h\", \"1/3\", \"2/3\", 0.2492]]} Neighbours: Cs has 12 Bi at 4.15 Å [2 more Bi at 4.96 Å]. Ti has 4 Ti at 2.89 Å and 6 Bi (2 at 2.89 and 4 at 2.99 Å). Bi1 has 6 Ti at 2.89 Å. Bi2 has 3 Ti at 2.99 Å, 3 Bi at 3.34 Å and 3 Cs at 4.15 Å.", "At 300 K the mean linear coefficient is 39.6 × 10⁻⁶/K: 5.5 across c and 108 along c. The mean coefficient is 37.3 at 100 K and 39.1 at 200 K. By 400 K its length along an axis has changed by over 1.7%, beyond which this first-order theory isn't trusted. At face value, and if the crystal stays solid, it gives an average of 39.8 from 300 to 1000 K, which isn't counted as a result. The modes and the stiffness are kept as at 0 K, so a real crystal's coefficient usually rises further when hot.", "At 300 K the coefficient is the mean Grüneisen parameter, 1.77, times the heat capacity, 1.26 J/(K cm³), over three times the bulk modulus, 18.8 GPa by Reuss's bound, all at the volume that zero-point motion gives at 0 K. The first two multiply to the thermal pressure coefficient, by which the pressure rises at fixed volume: 2.23 MPa/K.", "The lowest third of the modes, at 41 cm⁻¹ on average and with 65% of their kinetic energy on Bi, have a Grüneisen parameter of 4.21, and add 32.1 × 10⁻⁶/K to the mean coefficient. For the middle third (78 cm⁻¹, 94% on Bi) those are 0.51 and 3.9, and for the highest (188 cm⁻¹, 93% on Ti) 0.50 and 3.6.", "If the cell were held, the thermal pressure would grow by 2.00 across c and 2.26 along c, in MPa/K. The compliances that turn that into strain, at the volume of 0 K, are S₁₁ + S₁₂ = 8.93, S₁₃ = −5.47 and S₃₃ = 57.3 per TPa.", "Zero-point motion changes the static crystal's volume by +0.46%, and warming to 300 K by a further +3.23%. That takes the bulk modulus from the static crystal's 19.1 GPa to 15.5. The heat capacity at 300 K is 24.3 J/(K·mol of atoms) at constant volume, and 25.8 at constant pressure."]}, "run_times": {"this_calculation": ["The learned potential PET-MAD, relaxation (9 atoms): 12 s on 4 vCPUs (Intel Xeon).", "The learned potential PET-MAD, relaxation, and quasi-harmonic phonons in supercells (9-atom unit cell): 2.0 min on 4 vCPUs (Intel Xeon).", "Together these used 8.9 vCPU-minutes."]}}